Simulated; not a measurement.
{"formula": "Sr3Al2Si2", "space_group": "Immm", "property": "surface energy and work function", "of": {"face": "(0 1 1)", "terminations": ["Sr, with Si at 0.83 Å beneath it as cut", "Sr, with Sr at 0.87 Å and Si at 1.70 Å beneath it as cut"]}, "method": {"name": "r²SCAN on a slab", "program": "our DFT code", "known_error": "In our r²SCAN tests, work functions were 0.2 eV too low on average and up to 0.7 (37 faces of 16 crystals), and five elements' mean surface energies within 21% of measurement; compounds' are untested."}, "notes": ["The surface stress is rough: in our test on one face of a metal, it went from 0.8 to 1.9 N/m with the mesh and the thickness.", "The slab's two sides differ, so its energy and stress are their means, and any pair of numbers is in the order of the terminations.", "The slab is bare and stoichiometric. A learned potential (PET-OMat) chose its cut and starting positions, from which r²SCAN relaxed it, with its middle held. A reconstruction may have been missed, and no other thickness was tried."], "values": {"mean_surface_energy_J_per_m2": 0.9, "work_function_eV": [2.4, 2.85], "mean_tensile_surface_stress_averaged_over_directions_N_per_m": 0.4, "outer_atoms_move_out_from_slab_middle_A": [{"Sr": -0.24}, {"Sr": -0.17}]}, "structure": {"cell": {"a": 4.206, "b": 4.85, "c": 19.185}, "sites": [["Sr", "2a", 0, 0, 0], ["Sr", "4j", 0.5, 0, 0.1848], ["Al", "4i", 0, 0, 0.4331], ["Si", "4j", 0.5, 0, 0.3612]], "relaxed_in": "r²SCAN", "starting_structure": "a measured one from the Crystallography Open Database", "slab": {"atoms": 21, "thickness_A": 14.1, "surface_cell": {"a": 4.21, "b": 10.12, "gamma": 78.0}}}, "ground_state": {"method": "r²SCAN", "program": "our DFT code", "energy_above_hull_meV_per_atom": 0, "magnetic_order": "none"}, "repeats": [{"of": "a slab", "report": ["VASP repeated this slab, with its atoms where our DFT code left them. Its figures, with our DFT code's in brackets, are: surface energy 0.91 J/m² (0.9 J/m²); surface stress 0.4 N/m (0.4 N/m); work function 2.40 and 2.85 eV (2.40 and 2.85 eV).", "Its runs were for 2 slabs together."]}], "notes_on_the_results": {"notes": ["The cut breaks 14.4 Sr–Al (3.32 to 3.46 Å), 14.4 Sr–Si (3.33 to 3.60 Å) and 9.6 Sr–Sr (4.07 to 4.12 Å) bonds per nm², for the two new faces together.", "Another cut of this face gives 0.9 J/m²."]}, "run_times": {"this_property": ["The learned potential PET-OMat, first guess at the structure, which DFT may not use (7 atoms): 7 s on 4 vCPUs (Intel Xeon).", "The learned potential PET-OMat, screening and relaxations of candidate slabs, 3 runs (at most 112 atoms): from 27 s (1 face) to 87 s (13 faces) on 16 vCPUs (Intel Xeon), summing to 2.5 min.", "Our DFT code, r²SCAN relaxation in a fixed cell, 4 runs (cell with vacuum): from 11 s (14 atoms, 72 k-points, 4 steps) to 67 s (21 atoms, 36 k-points, 5 steps) on 16 vCPUs (AMD EPYC), summing to 2.9 min.", "Our DFT code, r²SCAN single point, 8 runs: from 19 s (14 atoms, 156 k-points, cell with vacuum) to 54 s (21 atoms, 78 k-points, cell with vacuum) on 16 vCPUs (AMD EPYC), summing to 4.3 min.", "Together these used 2.6 vCPU-hours.", "These runs were for 4 cuts of its faces together."]}}